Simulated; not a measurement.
{"formula": "Ca2AuZn", "space_group": "P2_1/m", "property": "Bader charges", "method": {"name": "r²SCAN, with Bader's analysis of the density", "program": "our DFT code", "known_error": "In our tests on over 100 crystals, our DFT code's and VASP's mean charges of an element differed by 0.01 e in the median, and by about 0.3 e at most, in perchlorates, where our DFT code's match a calculation with all the electrons."}, "notes": ["A Bader charge is not an oxidation state: in a salt it's usually smaller, and in an alloy it also counts how the atoms share the space.", "Our own script averages the atoms' charges, and gives any maximum of the density on a bond between two like atoms of a non-metal or metalloid to those atoms.", "Electrons between the atoms, as in an electride, count as an atom's unless the density has a maximum there.", "The values leave out spin–orbit coupling."], "values": {"mean_charges_e": {"Ca": 1.35, "Au": -1.83, "Zn": -0.88}, "mean_basin_volumes_Å3": {"Ca": 15.9, "Au": 39.7, "Zn": 31.2}}, "structure": {"cell": {"a": 5.927, "b": 4.43, "c": 8.372, "beta": 110.89}, "sites": [["Ca", "2e", 0.2067, 0.25, 0.4308], ["Ca", "2e", 0.2178, 0.25, 0.9251], ["Au", "2e", 0.6288, 0.25, 0.2839], ["Zn", "2e", 0.6376, 0.25, 0.7818]], "relaxed_in": "r²SCAN", "starting_structure": "a calculated one from the Alexandria database"}, "ground_state": {"method": "r²SCAN", "program": "our DFT code", "energy_above_hull_meV_per_atom": 21, "magnetic_order": "none"}, "run_times": {"this_property": ["Our DFT code, r²SCAN single point with Bader charges (8 atoms, 490 k-points): 17 s on 16 vCPUs (AMD EPYC)."]}}